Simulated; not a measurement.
{"formula": "GaAlV2O6", "space_group": "R3", "property": "magnetic ground state among collinear orders", "method": {"name": "r²SCAN+U (U = 1 eV on V)", "program": "dft", "known_error": "On oxides and halides with a U in our tests, it told rightly whether a magnet has a net moment or is an antiferromagnet in 158 of 184, missed measured ordered moments by 0.3 μB on average, and gave an order to 10 of 11 that really have none. Its competing phases and elements may have used one too. Put on one zero, their energies agreed within 0.13 meV per atom in nine of ten, but about one magnetic run in fifty ended in another state."}, "notes": ["The moments are spins alone, and a site's is that within a sphere whose radius is about 0.4 of its atom's shortest bond.", "A label such as V1 counts that element's sites, in the structure's order.", "In our tests on oxides, the gap in r²SCAN with a U missed measured ones by 0.5 eV on average, and was about as often too wide as too narrow."], "caution": "Some of these results are doubtful; see the notes after them.", "structure": {"cell": {"a": 4.989, "c": 13.447}, "sites": [["Ga", "3a", 0, 0, 0], ["Al", "3a", 0, 0, 0.4948], ["V", "3a", 0, 0, 0.2885], ["V", "3a", 0, 0, 0.7922], ["O", "9b", 0.0339, 0.3472, 0.5589], ["O", "9b", 0.0414, 0.678, 0.062]], "relaxed_in": "r²SCAN+U (U = 1 eV on V)", "starting_structure": "a calculated one from the Alexandria database"}, "values": {"magnetic_order": "ferromagnetic", "kind_of_order_is_decided_in_this_method": true, "net_moment_μB_per_formula_unit": 4.0, "magnetisation_T": 0.48, "site_moments_μB": {"V1": 1.56, "V2": 1.55}, "list_of_orders": [{"order": "parallel spins", "energy_meV_per_magnetic_atom": 0}, {"order": "spins opposed in 1/6 of the V1–V2 pairs at 3.62 Å and 1/6 at 3.68 Å", "energy_meV_per_magnetic_atom": 3.7}, {"order": "spins opposed in 1/3 of the V1–V2 pairs at 3.62 Å and 1/3 at 3.68 Å", "energy_meV_per_magnetic_atom": 7.4}, {"order": "spins opposed in 1/3 of the V1–V2 pairs at 3.62 Å and 2/3 at 3.68 Å", "energy_meV_per_magnetic_atom": 11.0}, {"order": "spins opposed in all of the V1–V2 pairs at 3.62 Å and none at 3.68 Å", "energy_meV_per_magnetic_atom": 14.4}]}, "ground_state": {"method": "r²SCAN+U", "program": "dft", "energy_above_hull_meV_per_atom": 48}, "notes_on_the_results": {"notes": ["By their coarse meshes of k-points, the list's energies can be several meV off.", "This is the lowest state found from ten collinear starts. The list's distances and energies, per V, are from rougher runs with fewer k-points, on the structure relaxed from parallel spins. With the two compared states relaxed and with the full k-points, the best other state of short period lies 7.0 meV per V higher. An order that turns over less often, as with two layers up and two down, lies closer to parallel spins, at +3.4 meV per V with the full k-points, but isn't counted as the best other state. The list leaves out further states, from +11.7 up.", "The electrons with a U may settle in several states, and this is the lowest that a search found in this cell."]}}